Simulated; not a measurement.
{"formula": "Sc2Mn3Fe", "space_group": "Cmcm", "property": "magnetic ground state among collinear orders", "method": {"name": "r²SCAN", "program": "dft", "known_error": "On metals of V to Ni other than oxides and halides in our tests, it told rightly whether a magnet has a net moment or is an antiferromagnet in 82 of 96, made strong magnets' net moments 14% too large on average, and gave moments to 13 of 22 that have no magnetic order. Its competing phases and elements may have used any of our builds. Put on one zero, their energies agreed within 0.13 meV per atom in nine of ten, but about one magnetic run in fifty ended in another state."}, "notes": ["The moments are spins alone, and a site's is that within a sphere whose radius is about 0.4 of its atom's shortest bond.", "A label such as Mn2 counts that element's sites, in the structure's order.", "Moments that are too large can reverse the polarisation's sign, as they do in iron.", "r²SCAN puts the magnetic metals Cr, Fe and Co too low in energy beside many of their compounds, so one that has been made can seem unstable, most of all where that element is among its competing phases.", "In our tests r²SCAN made most magnetic metals' net moments too large, a few by over half. A weak moment can be several times too large, and even a large one may not be real.", "r²SCAN's large moments on Mn made several metals' volumes over 5% too large in our tests."], "caution": "Some of these results are doubtful; see the notes after them.", "values": {"magnetic_order": "ferrimagnetic", "kind_of_order_is_decided_in_this_method": false, "net_moment_μB_per_formula_unit": 3.45, "magnetisation_T": 0.42, "site_moments_μB": {"Sc": -0.46, "Mn2": 3.09, "Mn1": -3.37, "Fe": 2.4}, "spin_polarisation_at_fermi_level_percent": -1, "list_of_orders": [{"order": "spins opposed in 2/3 of the Mn–Mn pairs at 2.56 Å, half of the Fe–Mn pairs at 2.57 Å, half at 4.45 Å and half of the Mn–Mn pairs at 4.45 Å", "energy_meV_per_magnetic_atom": -145}, {"order": "spins opposed in 2/3 of the Mn–Mn pairs at 2.56 Å, 2/3 of the Fe–Mn pairs at 2.57 Å, 2/3 at 4.45 Å and 2/3 of the Mn–Mn pairs at 4.45 Å", "energy_meV_per_magnetic_atom": -142}, {"order": "the ground state's order (spins opposed in 2/3 of the Mn–Mn pairs at 2.56 Å, 1/3 of the Fe–Mn pairs at 2.57 Å, 1/3 at 4.45 Å and 2/3 of the Mn–Mn pairs at 4.45 Å)", "energy_meV_per_magnetic_atom": -134}, {"order": "parallel spins on Mn and Fe with Sc opposed", "energy_meV_per_magnetic_atom": 0}, {"order": "Fe opposed to Mn (spins opposed in none of the Mn–Mn pairs at 2.56 Å, all of the Fe–Mn pairs at 2.57 Å, all at 4.45 Å and none of the Mn–Mn pairs at 4.45 Å)", "energy_meV_per_magnetic_atom": 3.2}]}, "structure": {"cell": {"a": 5.31, "b": 8.63, "c": 8.369}, "sites": [["Sc", "8f", 0, 0.3383, 0.0615], ["Mn", "4c", 0, 0.8407, 0.25], ["Mn", "8g", 0.2484, 0.0957, 0.25], ["Fe", "4a", 0, 0, 0]], "relaxed_in": "r²SCAN", "starting_structure": "a calculated one from the Alexandria database"}, "ground_state": {"method": "r²SCAN", "program": "dft", "energy_above_hull_meV_per_atom": 70}, "notes_on_the_results": {"notes": ["By their coarse meshes of k-points, the list's energies can be several meV off.", "The polarisation is averaged over about 0.1 eV, and is negative since it favours the minority spin.", "The crystal's relaxation began in space group P6_3/mmc with 12 atoms in the primitive cell, and didn't keep that symmetry.", "The magnetic order is undecided, since the lowest states are too close to rank with confidence. One of them has a net moment of 2.4 μB per formula unit, and the values are for another. Spins are opposed in all of the Mn1–Mn2 pairs at 2.50 Å and in all of the Fe–Mn1 pairs at 2.50 Å.", "This is the lowest state found from 43 collinear starts. The list's distances and energies, per Mn or Fe atom, are from rougher runs with fewer k-points, on one structure from earlier in the search, far from the final one. With the two compared states relaxed and with the full k-points, this state lies 130 meV per Mn or Fe atom below the state whose large Mn and Fe spins are parallel. The order that is lowest in the list ends 6.2 meV per Mn or Fe atom above this one. The list leaves out further states, from −134 up.", "By our own fit to the orders' energies, the couplings compete. So a non-collinear order, which this search leaves out, may be lower."]}}